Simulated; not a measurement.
{"formula": "C6H4Ag2AsNO6", "space_group": "P2_1", "property": "relaxed structure and formation energy", "method": {"name": "r²SCAN+rVV10", "program": "dft", "known_error": "On molecular and organic crystals with hydrogen in our tests, none with a Hubbard U, it put 14 formation energies 0.1 eV per atom below their measured enthalpies, and made volumes 5% too small, on average. Its competing phases and elements may have used any of our builds. Put on one zero, their energies agreed within 0.13 meV per atom in nine of ten, but about one magnetic run in fifty ended in another state."}, "notes": ["The hull is built from a list of measured and predicted phases of these elements, in the same method. Most of those were relaxed by a learned potential and then loosely by DFT, which in a few left the potential's cell as it was.", "In our tests the cohesive energies of 22 transition metals missed by 0.4 eV per atom on average, and a compound carries its elements' errors in proportion.", "The formation energy leaves out zero-point energy, which matters with so much hydrogen.", "An organic compound can lie far above the hull and still keep, since its bonds change only over high barriers.", "The groups are judged by their atoms' distances, and leave out bonds to metals.", "A label such as Ag1 counts that element's sites, in the structure's order.", "Our list of phases has no other structure of this formula, so none was compared.", "r²SCAN+rVV10 puts Cu's and Ag's filled d levels too high, so such a compound's gap is typically 0.6 to 1.1 eV too narrow, and can close."], "structure": {"cell": {"a": 10.426, "b": 5.538, "c": 16.339, "beta": 92.66}, "sites": [["Ag", "2a", 0.1918, 0, 0.4064], ["Ag", "2a", 0.1476, 0.512, 0.5561], ["Ag", "2a", 0.345, 0.5803, 0.4386], ["Ag", "2a", 0.3061, 0.0969, 0.5772], ["C", "2a", 0.0279, 0.8893, 0.7307], ["C", "2a", 0.033, 0.6109, 0.8745], ["C", "2a", 0.0567, 0.2978, 0.1375], ["C", "2a", 0.0607, 0.4313, 0.2086], ["C", "2a", 0.1225, 0.5734, 0.813], ["C", "2a", 0.1209, 0.7146, 0.7422], ["C", "2a", 0.3802, 0.0403, 0.1275], ["C", "2a", 0.4011, 0.9844, 0.2104], ["C", "2a", 0.4345, 0.2495, 0.0932], ["C", "2a", 0.4704, 0.8444, 0.7729], ["C", "2a", 0.475, 0.1365, 0.26], ["C", "2a", 0.4898, 0.8984, 0.8548], ["As", "2a", -0.0015, 0.0363, 0.6257], ["As", "2a", 0.5066, 0.0511, 0.3727], ["O", "2a", -0.0079, 0.3406, 0.6347], ["O", "2a", 0.0273, 0.4779, 0.9416], ["O", "2a", 0.1441, 0.4272, 0.411], ["O", "2a", 0.1128, 0.9463, 0.5622], ["O", "2a", 0.2137, 0.2493, 0.8822], ["O", "2a", 0.2578, 0.6981, 0.1089], ["O", "2a", 0.2844, 0.3409, 0.7637], ["O", "2a", 0.2809, 0.9297, 0.0041], ["O", "2a", 0.3844, 0.1527, 0.4286], ["O", "2a", 0.3539, 0.6724, 0.592], ["O", "2a", 0.4168, 0.313, 0.0151], ["O", "2a", 0.5106, 0.7453, 0.3763], ["N", "2a", 0.2125, 0.3793, 0.8194], ["N", "2a", 0.3019, 0.879, 0.0778], ["H", "2a", 0.0948, 0.3535, 0.9381], ["H", "2a", 0.1338, 0.5693, 0.2175], ["H", "2a", 0.1235, 0.3332, 0.0902], ["H", "2a", 0.1916, 0.6789, 0.697], ["H", "2a", 0.3606, 0.8195, 0.2338], ["H", "2a", 0.3587, 0.1909, 0.9893], ["H", "2a", 0.4127, 0.9655, 0.7342], ["H", "2a", 0.4474, 0.0586, 0.88]], "relaxed_in": "r²SCAN+rVV10", "before_relaxation": {"source": "a measured one from the Crystallography Open Database", "space_group": "P2_1", "cell": {"a": 10.409, "b": 5.664, "c": 16.46, "beta": 94.06}, "sites": [["Ag", "2a", 0.164, 0, 0.4104], ["Ag", "2a", 0.1694, 0.4978, 0.5666], ["Ag", "2a", 0.3247, 0.5579, 0.4196], ["Ag", "2a", 0.3364, 0.0601, 0.57], ["C", "2a", 0.028, 0.8842, 0.7268], ["C", "2a", 0.03, 0.6522, 0.8735], ["C", "2a", 0.062, 0.3192, 0.1462], ["C", "2a", 0.062, 0.4482, 0.2167], ["C", "2a", 0.1128, 0.5892, 0.8205], ["C", "2a", 0.1177, 0.7132, 0.7451], ["C", "2a", 0.3801, 0.0322, 0.1285], ["C", "2a", 0.3982, 0.9782, 0.2094], ["C", "2a", 0.4327, 0.2432, 0.0992], ["C", "2a", 0.4693, 0.8182, 0.7666], ["C", "2a", 0.4713, 0.1272, 0.2631], ["C", "2a", 0.493, 0.8862, 0.8505], ["As", "2a", 0.014, 0.0232, 0.6218], ["As", "2a", 0.4893, 0.0324, 0.3748], ["O", "2a", 0.0121, 0.3172, 0.6315], ["O", "2a", 0.0174, 0.5322, 0.9469], ["O", "2a", 0.1247, 0.4282, 0.4229], ["O", "2a", 0.1369, 0.9332, 0.5682], ["O", "2a", 0.201, 0.2922, 0.899], ["O", "2a", 0.26, 0.7052, 0.1042], ["O", "2a", 0.2799, 0.3482, 0.7809], ["O", "2a", 0.2877, 0.9272, 0.0025], ["O", "2a", 0.365, 0.1382, 0.4224], ["O", "2a", 0.3755, 0.6412, 0.5812], ["O", "2a", 0.4261, 0.3122, 0.0199], ["O", "2a", 0.4894, 0.7362, 0.3745], ["N", "2a", 0.207, 0.4012, 0.8309], ["N", "2a", 0.3026, 0.8802, 0.076], ["H", "2a", 0.071, 0.4259, 0.9518], ["H", "2a", 0.1185, 0.5731, 0.2268], ["H", "2a", 0.1262, 0.3451, 0.1109], ["H", "2a", 0.1805, 0.6786, 0.7094], ["H", "2a", 0.3619, 0.842, 0.2291], ["H", "2a", 0.3832, 0.216, 0.9923], ["H", "2a", 0.4126, 0.9058, 0.7324], ["H", "2a", 0.4585, 0.0255, 0.8699]]}}, "values": {"formation_energy_eV_per_atom": -0.334, "energy_above_hull_meV_per_atom": 433, "cohesive_energy_eV_per_atom": 4.68, "band_gap_eV": 0.96, "gap_is_direct": true, "least_direct_gap_eV": 0.96, "density_g_per_cm3": 3.36, "volume_Å3_per_atom": 11.78, "magnetic_order": "none", "covalent_groups_of_non_metals_per_formula_unit": {"C6H4AsNO6": 1}, "dimensions_of_bonding": 2, "is_polar": true, "nearest_neighbours_Å": {"O–H": 0.99, "C–H": 1.08, "O–N": 1.22, "C–O": 1.32, "C–C": 1.38, "As–O": 1.68, "Ag–O": 2.18}, "neighbours": {"Ag1": "4 O (2 at 2.19, 1 at 2.42 and 1 at 2.73 Å) and 2 Ag at 2.86 and 3.03 Å [AgO₄, with angles of 79 to 171°; 1 more O at 3.21 Å]", "Ag2 and Ag3": "4 O at 2.24 to 2.55 Å and 2 Ag at 2.84 to 2.90 Å [AgO₄, with angles of 76 to 141°]", "Ag4": "4 O (2 at 2.18, 1 at 2.41 and 1 at 2.62 Å) and 2 Ag at 2.84 and 3.03 Å [AgO₄, with angles of 80 to 166°]", "C1 and C11": "2 C at 1.38 to 1.40 Å (120° apart) and 1 As at 1.91 to 1.92 Å", "C2 and C9": "1 O at 1.32 to 1.33 Å and 2 C at 1.40 to 1.42 Å", "C3, C4, C6, C8, C10 and C12": "1 H at 1.08 to 1.09 Å and 2 C at 1.38 to 1.40 Å (C–C–C 119 to 121°)", "C5 and C7": "2 C at 1.40 to 1.42 Å and 1 N at 1.43 to 1.44 Å", "As1 and As2": "3 O at 1.68 to 1.70 Å and 1 C at 1.91 to 1.92 Å", "O1 and O12": "1 As at 1.69 to 1.70 Å and 2 Ag at 2.18 to 2.32 Å", "O2 and O11": "1 H at 0.99 Å and 1 C at 1.32 to 1.33 Å", "O3, O9 and O10": "1 As at 1.68 to 1.70 Å and 3 Ag at 2.19 to 2.62 Å", "O4": "1 As at 1.69 Å and 3 Ag (1 at 2.18, 1 at 2.44 and 1 at 2.73 Å)", "O5, O6, O7 and O8": "1 N at 1.22 to 1.25 Å", "N1 and N2": "2 O at 1.22 to 1.25 Å (122° apart) and 1 C at 1.43 to 1.44 Å", "H1 and H6": "1 O at 0.99 Å, facing 1 O at 1.68 Å (O–H···O 145°)", "H2, H3, H4, H5, H7 and H8": "1 C at 1.08 to 1.09 Å"}, "lowest_mixture_of_other_formulas": [{"formula": "NH4HCO3", "space_group": "Pccn", "share_of_atoms": 0.375, "formation_energy_eV_per_atom": -0.965, "structure_is_from": "the Materials Project"}, {"formula": "C", "share_of_atoms": 0.2}, {"formula": "CO2", "space_group": "Pa-3", "share_of_atoms": 0.15, "formation_energy_eV_per_atom": -1.384, "structure_is_from": "the Materials Project"}, {"formula": "As2O3", "space_group": "P2_1/c", "share_of_atoms": 0.125, "formation_energy_eV_per_atom": -1.299, "structure_is_from": "the Materials Project"}, {"formula": "Ag", "share_of_atoms": 0.1}, {"formula": "C3H3O3N3", "space_group": "C2/c", "share_of_atoms": 0.05, "formation_energy_eV_per_atom": -0.711, "structure_is_from": "the Materials Project"}], "energy_above_that_mixture_meV_per_atom": 433}, "measured": ["Measured at an unlisted temperature: a = 10.409 Å, b = 5.664 Å, c = 16.460 Å and β = 94.06° (Inorganic Chemistry, 2013; COD 4333806). The relaxed volume is 2.6% smaller. In the measured cell, the relaxed fractional coordinates put the farthest atom 0.54 Å from its measured place. One C atom's nearest O in the measured crystal lies at 1.40 Å, and in the relaxed one those two lie 1.32 Å apart. One C atom's 2 nearest C in the measured crystal lie at a mean of 1.34 Å, and in the relaxed one the same atoms lie at a mean of 1.41 Å. Either the calculation or the measurement may be at fault, since published coordinates are often much less sure than the cell."], "notes_on_the_results": {"notes": ["DFT reaches this structure both by itself and after a learned potential has taken the relaxation's first steps. No distortion of lower symmetry was looked for, except any that an order of spins or orbitals brings, so the crystal may be unstable against one.", "Through its 4 O, each Ag shares edges with 2 Ag, and corners with 3 Ag (Ag–O–Ag 90 to 112°) and 4 As. Through its 3 O, each As shares corners with 8 Ag. That count leaves out C and N.", "The strongest bonds, judged by their lengths, form layers, and the shortest contact between those is H–H at 2.18 Å. Between atoms other than H it is O–O at 2.73 Å.", "The formation energy is relative to fcc Ag, graphite, grey As, O₂ molecules, N₂ molecules and H₂ molecules.", "No lower state came from starting with parallel or opposed spins.", "The band gap is direct, at a point near k = (0, 0.48, 0.2). Here k is in the reciprocal axes of the conventional cell."]}, "run_times": {"relaxation_and_ground_state": ["The learned potential PET-MAD, first guess at the structure, which DFT may not use (80 atoms): 3.8 min on 4 vCPUs (AMD EPYC).", "r²SCAN+rVV10 single point, 6 runs (80 atoms): from 25 s (18 k-points, light settings) to 88 s (18 k-points, spin-polarised, light settings) on 16 vCPUs, summing to 4.2 min.", "r²SCAN+rVV10 relaxation, 4 runs (80 atoms): from 31 s (48 k-points, 2 steps) to 2.8 min (24 k-points, 16 steps) on 16 vCPUs, summing to 5.4 min.", "r²SCAN+rVV10 single point with band energies, 4 runs (80 atoms, 30 k-points): from 43 s (bands at 15 k-points) to 92 s (bands at 18 k-points) on 16 vCPUs, summing to 4.3 min.", "Together these used 4.0 vCPU-hours."]}}